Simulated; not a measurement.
{"formula": "C2H2BNF4", "space_group": "P2_1", "property": "Bader charges", "method": {"name": "r²SCAN+rVV10, with Bader's analysis of the density", "program": "our DFT code", "known_error": "In our tests on over 100 crystals, our DFT code's and VASP's mean charges of an element differed by 0.01 e in the median, and by about 0.3 e at most, in perchlorates, where our DFT code's match a calculation with all the electrons."}, "notes": ["Sites are numbered by element in the order of the structure's list, and are given only where an element's atoms differ by 0.05 e or more.", "A Bader charge is not an oxidation state: in a salt it's usually smaller, and in an alloy it also counts how the atoms share the space.", "Our own script averages the atoms' charges, and gives any maximum of the density on a bond between two like atoms of a non-metal or metalloid to those atoms.", "The remaining notes are on the crystal's structure and ground state.", "In a crystal of molecules, the gap in r²SCAN+rVV10 was typically 35 to 45% narrower than by G₀W₀ in our tests."], "values": {"mean_charges_e": {"C": 0.92, "H": 0.17, "B": 2.5, "N": -1.47, "F": -0.8}, "charges_of_unlike_sites_e": {"C1": 0.71, "C2": 1.13, "F1": -0.65, "F2": -0.85, "F3": -0.85, "F4": -0.85}, "mean_basin_volumes_Å3": {"C": 7.6, "H": 5.2, "B": 1.1, "N": 16.9, "F": 15.4}}, "structure": {"cell": {"a": 5.067, "b": 5.498, "c": 7.623, "beta": 94.83}, "sites": [["C", "2a", 0.0458, 0, 0.2077], ["C", "2a", 0.2487, 0.8129, 0.2376], ["H", "2a", -0.0298, 0.0451, 0.3336], ["H", "2a", 0.1341, 0.1589, 0.1504], ["B", "2a", 0.371, 0.9581, 0.7212], ["N", "2a", 0.4057, 0.6649, 0.2595], ["F", "2a", 0.1552, 0.4102, 0.9072], ["F", "2a", 0.162, 0.0531, 0.6156], ["F", "2a", 0.3049, 0.9096, 0.8887], ["F", "2a", 0.4826, 0.7594, 0.6457]], "relaxed_in": "r²SCAN+rVV10", "starting_structure": "a measured one from the Crystallography Open Database"}, "ground_state": {"method": "r²SCAN+rVV10", "program": "our DFT code", "energy_above_hull_meV_per_atom": 282, "magnetic_order": "none"}, "notes_on_the_results": {"notes": ["The remaining notes are on the crystal's structure and ground state.", "Its volume ends 9% smaller than in the measured structure from which it began. The calculation leaves out thermal and zero-point expansion."]}, "run_times": {"this_property": ["Our DFT code, r²SCAN+rVV10 single point with Bader charges (20 atoms, 200 k-points): 14 s on 16 vCPUs (AMD EPYC)."]}}